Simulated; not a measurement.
{"formula": "YNiSn3", "space_group": "Pbcm", "property": "relaxed structure and formation energy", "method": {"name": "r²SCAN", "program": "dft", "known_error": "On alloys and other crystals with few anions or none in our tests, it missed measured formation enthalpies by 0.05 eV per atom and volumes by 1.5% on average. Its competing phases and elements may have used any of our builds. Put on one zero, their energies agreed within 0.13 meV per atom in nine of ten, but about one magnetic run in fifty ended in another state."}, "notes": ["A learned potential took the relaxation's first steps, and DFT finished it. No distortion of lower symmetry was looked for, except any that an order of spins or orbitals brings, so the crystal may be unstable against one.", "The values with spin–orbit coupling rest on a further run, with no atom moved. All the others leave it out.", "The hull is built from a list of measured and predicted phases of these elements, in the same method. Most of those were relaxed by a learned potential and then loosely by DFT, which in a few left the potential's cell as it was.", "In our tests the cohesive energies of 22 transition metals missed by 0.4 eV per atom on average, and a compound carries its elements' errors in proportion.", "The states at the Fermi level are averaged over about 0.1 eV.", "A label such as Sn1 counts that element's sites, in the structure's order.", "The formation energy is relative to hcp Y (ferromagnetic in r²SCAN, unlike the real metal; the moments lower that metal by about 40 meV per Y atom), ferromagnetic fcc Ni and grey Sn.", "r²SCAN puts grey tin, the reference for Sn, about 0.1 eV per atom too far below white tin, the metal (against the real difference in Mehl et al., arXiv:2010.07168). So a metal's formation energy can be about 0.1 eV too high for each Sn atom, as our fit to measured intermetallics also finds, with a wide scatter. That changes its energy above the hull only where elemental Sn is a competing phase."], "structure": {"cell": {"a": 12.462, "b": 6.067, "c": 5.969}, "sites": [["Y", "4d", 0.1998, 0.0108, 0.25], ["Ni", "4c", 0.3938, 0.25, 0], ["Sn", "4c", 0.9989, 0.25, 0], ["Sn", "4d", 0.2827, 0.517, 0.25], ["Sn", "4d", 0.4487, 0.9105, 0.25]], "relaxed_in": "r²SCAN", "before_relaxation": {"source": "a calculated one from the Alexandria database", "space_group": "Pbcm", "cell": {"a": 12.427, "b": 6.125, "c": 6.026}, "sites": [["Y", "4d", 0.1987, 0.0141, 0.25], ["Ni", "4c", 0.3908, 0.25, 0], ["Sn", "4c", 0.9973, 0.25, 0], ["Sn", "4d", 0.2774, 0.519, 0.25], ["Sn", "4d", 0.448, 0.9077, 0.25]]}}, "values": {"formation_energy_eV_per_atom": -0.427, "energy_above_hull_meV_per_atom": 55, "cohesive_energy_eV_per_atom": 4.14, "band_gap_eV": 0.0, "states_at_fermi_level_per_eV_per_atom": 0.46, "unenhanced_sommerfeld_coefficient_mJ_per_K2_per_mol_of_atoms": 1.08, "density_g_per_cm3": 7.41, "volume_Å3_per_atom": 22.57, "magnetic_order": "none", "formation_energy_with_spin_orbit_eV_per_atom": -0.426, "band_gap_with_spin_orbit_eV": 0.0, "states_at_fermi_level_with_spin_orbit_per_eV_per_atom": 0.46, "dimensions_of_bonding": 3, "is_polar": false, "nearest_neighbours_Å": {"Ni–Sn": 2.6, "Sn–Sn": 2.98, "Y–Sn": 3.16}, "neighbours": {"Y": "9 Sn at 3.16 to 3.30 Å and 2 Ni at 3.19 Å", "Ni": "6 Sn (2 at 2.60, 2 at 2.63 and 2 at 2.65 Å), 2 Ni at 2.98 Å and 2 Y at 3.19 Å", "Sn1": "4 Sn (2 at 2.98 and 2 at 3.03 Å) and 4 Y (2 at 3.26 and 2 at 3.30 Å)", "Sn2": "2 Ni at 2.60 Å (70° apart), 1 Sn at 3.16 Å and 4 Y (2 at 3.16, 1 at 3.17 and 1 at 3.24 Å)", "Sn3": "4 Ni (2 at 2.63 and 2 at 2.65 Å), 3 Sn (1 at 3.16 and 2 at 3.29 Å) and 1 Y at 3.16 Å"}, "lowest_mixture_of_other_formulas": [{"formula": "Y2NiSn6", "space_group": "Cmmm", "share_of_atoms": 0.6, "formation_energy_eV_per_atom": -0.489, "structure_is_by_analogy": true}, {"formula": "YNiSn2", "space_group": "Pnma", "share_of_atoms": 0.267, "formation_energy_eV_per_atom": -0.6, "structure_is_from": "the Materials Project"}, {"formula": "NiSn", "space_group": "P6_3/mmc", "share_of_atoms": 0.133, "formation_energy_eV_per_atom": -0.21}], "energy_above_that_mixture_meV_per_atom": 55}, "notes_on_the_results": {"notes": ["Another structure of this formula, one built by analogy with a form of YNiGe₃, in space group Cmmm, lies 41 meV per atom below the crystal. That structure has a formation energy of −0.467 eV per atom and 23.1 Å³ per atom, and is listed with 10 atoms in its primitive cell. On its own mesh of k-points, that structure's gap is zero in r²SCAN.", "The relaxed crystal is itself among the listed phases, one from Alexandria.", "No lower state came from starting with parallel or opposed spins."]}, "run_times": {"relaxation_and_ground_state": ["The learned potential PET-OMat, first guess at the structure, which DFT may not use (20 atoms): 6 s on 4 vCPUs (AMD EPYC).", "r²SCAN single point, 9 runs: from 15 s (20 atoms, 64 k-points, light settings) to 2.4 min (40 atoms, 32 k-points, spin-polarised, light settings) on 4 vCPUs, summing to 10 min.", "r²SCAN single point, 2 runs (spin-polarised, light settings): 36 s (40 atoms, 32 k-points) and 85 s (20 atoms, 64 k-points) on 16 vCPUs (Intel Xeon).", "r²SCAN relaxation (20 atoms, 100 k-points, 5 steps): 58 s on 4 vCPUs (AMD EPYC 9R45).", "r²SCAN single point with band energies (20 atoms, 100 k-points, bands at 110 k-points): 68 s on 4 vCPUs (AMD EPYC 9R45).", "r²SCAN single point with density of states (20 atoms, 75 k-points, 600-point k-mesh for the density of states): 4 s on one H100 GPU.", "r²SCAN+SOC single point with density of states (20 atoms, 75 k-points, 600-point k-mesh for the density of states): 6 s on one H100 GPU.", "Together these used 82 vCPU-minutes and 10 s of an H100."]}}